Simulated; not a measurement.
{"formula": "Cu2MnIn", "space_group": "Fm-3m", "property": "surface energy and work function", "of": {"face": "(1 1 0)", "termination": "Cu2MnIn, with Cu2MnIn at 2.18 Å beneath it as cut"}, "method": {"name": "r²SCAN on a slab", "program": "dft", "known_error": "In our r²SCAN tests on four faces of Fe and Ni, work functions were 0.25 to 1.0 eV too low, and Fe's mean surface energy matched measurement; other magnets' are untested."}, "notes": ["The slab was started in the crystal's magnetic order, and no other was tried at the face.", "The surface stress is rough: in our test on one face of a metal, it went from 0.8 to 1.9 N/m with the mesh and the thickness.", "The moments are sizes, for each element's outermost atoms, however deep those lie. Each is within a sphere whose radius is about 0.4 of its atom's shortest bond, so a change in that bond at the face changes the value by that alone.", "The cut breaks 14.9 Cu–Cu (3.09 Å), 14.9 Cu–In (2.67 Å), 14.9 Cu–Mn (2.67 Å) and 14.9 Mn–In (3.09 Å) bonds per nm², for the two new faces together.", "The slab is bare and stoichiometric. A learned potential (PET-OMat) chose its cut and starting positions, from which r²SCAN relaxed it. A reconstruction may have been missed, and no other thickness was tried.", "The remaining notes are on the crystal's structure and ground state.", "r²SCAN can give a metal moments that are too large, or that the real one lacks, and can choose the wrong order."], "structure": {"cell": {"a": 6.171}, "sites": [["Cu", "8c", 0.25, 0.25, 0.25], ["Mn", "4a", 0, 0, 0], ["In", "4b", 0.5, 0.5, 0.5]], "relaxed_in": "r²SCAN", "starting_structure": "a measured one from the Crystallography Open Database", "slab": {"atoms": 20, "thickness_A": 10.9, "surface_cell": {"a": 4.36, "b": 6.17, "gamma": 90.0}}}, "values": {"surface_energy_J_per_m2": 1.22, "work_function_eV": 4.45, "tensile_surface_stress_averaged_over_directions_N_per_m": 2.1, "outer_atoms_move_out_from_slab_middle_A": {"Cu": -0.09, "Mn": 0.01, "In": 0.21}, "moment_within_spheres_of_topmost_atoms_μB": {"Mn": 4.21}, "their_moment_within_spheres_in_the_crystal_μB": {"Mn": 3.98}}, "ground_state": {"method": "r²SCAN", "program": "dft", "energy_above_hull_meV_per_atom": 25, "magnetic_order": "ferromagnetic"}, "run_times": {"this_property": ["The learned potential PET-OMat, first guess at the structure, which DFT may not use (4 atoms): 13 s on 4 vCPUs (AMD EPYC).", "The learned potential PET-OMat, screening and relaxations of candidate slabs, 3 runs (at most 96 atoms): from 38 s (1 face) to 2.8 min (8 faces) on 16 vCPUs (AMD EPYC), summing to 4.1 min.", "r²SCAN relaxation in a fixed cell, 6 runs (spin-polarised, cell with vacuum): from 22 s (12 atoms, 81 k-points, 4 steps) to 88 s (32 atoms, 45 k-points, 5 steps) on 16 vCPUs (AMD EPYC), summing to 5.2 min.", "r²SCAN single point, 8 runs (spin-polarised): from 19 s (12 atoms, 169 k-points, cell with vacuum) to 1.9 min (32 atoms, 91 k-points, cell with vacuum) on 16 vCPUs (AMD EPYC), summing to 8.6 min.", "r²SCAN single point, 3 runs (4 atoms, spin-polarised): from 67 s (3,211 k-points) to 2.1 min (3,510 k-points) on 4 vCPUs (AMD EPYC), summing to 4.6 min.", "Together these used 5.1 vCPU-hours.", "These runs were for 6 cuts of its faces together."]}}